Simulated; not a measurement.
{"film": "amorphous In–Nb oxide (In:Nb = 5:1)", "defect": "one added H", "series": "Added H atoms in amorphous In–Nb oxide (In:Nb = 5:1), from site to site", "method": "Plane-wave PAW DFT in our DFT code, at the one k-point (¼, ¼, ¼) and at the film's own fixed lattice. r²SCAN found the structures, with the middle of a smooth cutoff at 330 eV in the searches and then at 540 eV. HSE06, DD-PBE0 and HISS are single points at those structures, at 510 eV. DD-PBE0 has 1/ε∞ = 0.242 of exact exchange, by the film's calculated ε∞, and HISS is a double range-separated hybrid. An even number of electrons was relaxed without spin, and then tested for a lower magnetic state in r²SCAN, but in the hybrids' single points only at saddles with a narrow gap, and where Nb has about a fifth or more of r²SCAN's highest filled level. \"HSE06, relaxed\" is no single point, but has each structure converged again in HSE06. At each charge DFT relaxed starting structures about the site, and for a full shell that stayed there a learned potential proposed more. The lowest form at the site was taken, which needn't be the lowest in the cell. Where hops were searched, it then settled, step by step, into any lower minimum that it reaches with its electrons kept, either over less than 0.2 eV or, if that minimum is no hop away, by a way no higher than its lowest hop. Values are for the settled form unless they say otherwise. No search was made for single electrons on one or two Nb ions, which r²SCAN may not hold. H was searched throughout one sphere, of radius 3.5 Å about an O, so its forms lie at different places. At +1 it's a hydroxyl. At −1 it was searched as H⁻ on metal, and separately as a hydroxyl beside two electrons that metals trap within 4.2 Å of the H, and a level takes the lower of those in each method unless it says otherwise. That second search mostly began by drawing two metals together as the O between them made way, or by making room for a lone pair on any Sn, Sb or Ge. It had no learned potential, hops or settling, so how fast its form arises is unknown, and charge 0 wasn't started from it. A formation energy has the Fermi level at the conduction edge, counts O from ½O₂ and H from ½H₂ at rest, and has Kumagai and Oba's correction for a charge's images. A level (q/q′) is the Fermi level at which those charges tie. Levels are counted from the same method's conduction edge in the perfect cell, with its atoms at rest, so a negative one is in the gap and a positive one in the band. That edge is at Γ, from a 2×2×2 mesh. Electrons that spread over more than a quarter of the atoms are the band's, and give no value. Atoms' shares and charges, lengths and harmonic wavenumbers are r²SCAN's. A free energy adds the ideal gas and three modes for each atom that comes or goes, and no other change in the film's vibrations or edges. To see whether the glass itself had relaxed, each full shell's form was undone, with any missing O put back in the best of up to 25 holes. A form one hop away wasn't, and may include such a gain. It's the end of one of the lowest few hops, and others may end lower. A metal counts as bonded to O and to H within 2.65 and 2.45 Å for In and 2.65 and 2.35 Å for Nb. A bond to O is broken or made if it passes that by 0.15 Å on both sides. Coordinates are in Å from the O, the vacant site, the H or the middle of two H.", "film's_making": "The film is modelled by 6 cubic and periodic cells of 160 atoms, with no surface and no hydrogen of their own. They're fully oxidised (In at +3, Nb at +5), so no cation dopes them, and they have no carriers. A learned potential cooled each from a melt, at 30 K/ps from 1,900 to 700 K, at no pressure. Its cations began mixed at random, and cells so small can't show whether they would separate. r²SCAN relaxed the cells to zero pressure, though a cube keeps a shear stress, mostly of 1 to 2 GPa, and aged them: it put a vacancy (neutral, and +2) or a proton at each O, or a hydride beside each metal atom, relaxed, undid that and relaxed again, and kept forms that were over 0.04 eV lower with no O–O or metal–metal bond. A wider search can still find lower ones. A sputtered or ALD film isn't made so, and its structure may differ.", "known_errors": "A random sample of defects was repeated, across some tens of amorphous oxides of In or Sn with various other cations. At the same structures, 34 r²SCAN levels differed in VASP by 0.03 eV, and 70 formation energies by 0.05 (root mean squares; 2 and 4% of the gap). From each method's conduction edge, 136 levels lay on average 0.53 eV higher in r²SCAN than in the RPA with G₀W₀'s edge, and 0.38 higher in HSE06 (20 and 14% of G₀W₀'s gap). DD-PBE0's and HISS's differed from the RPA's by 2 and 4% of it (root mean squares), though their gaps are 19 and 23% wider. None of those was a one-electron level, or that of a hydroxyl's own search. At 16 sites in ten oxides with other cations than In, Ga and Zn, about 50% more starts were added to r²SCAN's search for a hydroxyl at −1. Fourteen kept their energy within 0.05 eV. One came out 0.09 eV higher, and one 0.74 lower, which lowers its level by about a third of r²SCAN's gap. The following tests are of the same methods in amorphous In–Ga–Zn oxides. At 34 sites r²SCAN's search was repeated with twice the effort and another seed. Of their 60 forms, 49 kept their energy within 0.05 eV. Seven came out lower, by up to 0.4 eV (about 30% of r²SCAN's gap), and four higher, by up to 0.75. Forms in five compositions were relaxed again in cells eight times as large, in r²SCAN at the lower cutoff and with no new search. Some bare vacancies then gave their electrons to the band, and fell by 0.4 to 1.5 eV (30% of r²SCAN's gap or more), so the small cell can hold forms that a film wouldn't. They were all three neutral ones whose filled level lay within 0.3 eV of the conduction edge, three of 13 from there to 0.7, and seven of nine at +1 within 0.6, but none of 13 deeper forms. With electrons kept at the defect, 39 levels moved by 0.05 eV (root mean square; 4% of that gap), and 81 formation energies by 0.06, but 20 others, in which more than five atoms move over 0.5 Å, by 0.18 (15%). Those tests were made before the hydroxyl was searched at −1. With about twice the starts its energy stayed within 0.05 eV at 17 of 24 sites, fell at six, by up to 0.3 eV (about 25% of r²SCAN's gap), and rose at one, by 0.4. A site then also starts from the whole cell's other minima, which lowered about one in eight, by a median of 0.3 eV and up to 1.2. Others may be missed by as much. In cells eight times as large, 20 forms with two electrons trapped beside one H were relaxed again too. Five of the nine whose filled level lay over r²SCAN's conduction edge or within 0.3 eV of it gave them to the band, but none of 11 deeper ones. With their electrons kept, their levels moved by 0.05 eV (root mean square; 3% of r²SCAN's gap). With the hydroxyl, 13 r²SCAN levels differed in VASP by 0.02 eV (2% of the gap), and 11 lay on average 0.57 eV over the RPA's, HSE06's 0.36 over, DD-PBE0's 0.04 under and HISS's 0.06 over (19, 12, 1 and 2% of G₀W₀'s gap). The correction for images puts its whole charge at the H, which by a model of two point charges lowers its level by about 0.02 eV.", "lab_check": "Nothing that this method gives for defects in this film has been checked against measurements. Against six measured amorphous oxides with Sn or Mg, HSE06's gaps were on average 31% too narrow, and HISS's and DD-PBE0's 12 and 15% off (root mean squares). What follows is of the same method in oxides of In, Ga and Zn alone. We found no measured thermodynamic level or formation energy of this defect in an amorphous film, so those and their trends with composition are unchecked. r²SCAN and HSE06 make H a shallow donor in crystalline ZnO, In₂O₃ and β-Ga₂O₃, as H or muonium is observed to be, while DD-PBE0 and HISS put its (+1/−1) level 0.3 eV under β-Ga₂O₃'s conduction edge. In dense amorphous InGaZnO₄ each method makes the lowest H⁺ stabler than the lowest H⁻ up to the conduction edge, in all eight cells, and in HSE06 no neutral atom was stable at any of 58 sites, as measured carriers and muons imply. A hydroxyl beside two trapped electrons, which was searched after that check, is stabler than the cell's lowest H⁺ at the edge in one of them in DD-PBE0 and HISS, and in none in r²SCAN or HSE06. With no bar set, H⁻'s filled level there (at the 50 or so sites where it stood out from the valence band) was on average 27% shallower in HSE06 than a measured state that grows with H but may be OH's, and 3 to 6% deeper in HISS and DD-PBE0. Five of hydrogen's harmonic wavenumbers in crystalline ZnO and In₂O₃ were 5.3% from measured ones in r²SCAN (root mean square, with the stretches' anharmonicity taken out), which just misses our bar of 5%. HSE06's gap of amorphous InGaZnO₄ is 21% under measured ones, and DD-PBE0's and HISS's are 8 to 9% over.", "cell": {"atoms": "In50 Nb10 O100", "side_Å": 13.0, "film's_density_g/cm³": 6.45}, "site": "cell 3, site 82, an O that was chosen at random, apart from its cell's others", "cell's_gap_eV": {"r²SCAN": 1.59, "HSE06": 2.57, "DD-PBE0": 3.21, "HISS": 3.47, "HSE06, relaxed": 2.66}, "calculated_static_permittivity_in_the_correction": 19.2, "charges": [{"charge": "+1", "starting_structures": "56, of which 7 went to another place or bonding", "hydrogen_is": "a hydroxyl", "hydrogen": [{"nearest_O_Å": 0.967, "next_O_Å": 2.29, "between_those_O_Å": 2.6, "nearest_O's_metals": "Nb at 2.17 Å (7 O), In at 2.40 Å (6 O)", "Bader_charge_e": 0.57}], "from_the_chosen_site_Å": 1.36, "film's_change": {"furthest_move": "O by 1.83 Å", "move_over_0.5_Å": "3 O", "bonds_broken": "1 In–O and 1 Nb–O", "bonds_made": "3 In–O and 1 Nb–O"}, "atoms_within_3.5_Å_xyz": "H 0.00 0.00 0.00; O 0.91 -0.08 0.32; O 0.03 -1.82 -1.40; O -1.40 0.74 -2.05; Nb 1.62 -2.08 -0.13; O 1.51 1.66 -1.74; In 0.45 -0.24 -2.80; In 1.92 2.09 0.33; O -1.59 0.60 2.77; O -0.12 3.32 0.15; O 2.55 -1.40 1.70; In -1.32 2.78 -1.41; O -3.36 -0.53 -0.14; In 0.28 1.38 3.15; O 0.46 -3.35 0.85", "H's_wavenumbers_cm⁻¹": [3734, 943, 545], "formation_energy_eV": {"r²SCAN": -0.77, "HSE06": -0.43, "DD-PBE0": -0.14, "HISS": 0.05, "HSE06, relaxed": -0.41}, "of_which_the_images'_correction_in_r²SCAN_eV": 0.1}, {"charge": "0", "searched_without": "any start from the hydroxyl beside trapped electrons, which with one electron may be a form too, and the lowest", "starting_structures": "2, of which 1 trapped their charge elsewhere in the film and 1 gave electrons to the conduction band", "no_form": "r²SCAN found none here, and the hybrids weren't tried."}, {"charge": "−1", "searched_as": "H⁻ on metal", "starting_structures": "45, of which 2 went to another place or bonding and 4 gave electrons to the conduction band", "hydrogen_is": "H on metal", "hydrogen": [{"nearest_O_Å": 2.552, "its_metals": "In at 1.85 Å (5 O), In at 2.02 Å (5 O)", "Bader_charge_e": -0.42}], "from_the_chosen_site_Å": 2.68, "film's_change": {"furthest_move": "O by 0.58 Å", "move_over_0.5_Å": "1 O", "bonds_made": "1 In–O"}, "atoms_within_3.5_Å_xyz": "H 0.00 0.00 0.00; In 1.22 1.22 -0.66; In -0.35 0.39 1.95; O 1.51 1.33 1.57; O -0.09 -2.04 -1.89; O -0.91 2.48 -0.91; O 0.75 0.71 -2.69; O -2.29 -0.42 1.81; O 0.12 -1.65 2.46; O 1.83 -2.36 0.59; O -0.93 2.47 1.94", "H's_wavenumbers_cm⁻¹": [1380, 1058, 595], "highest_filled_Kohn–Sham_level_with_over_8%_on_H,_where_near_or_over_the_valence_edge_eV": {"r²SCAN": -1.63, "HSE06": -2.44, "DD-PBE0": -3.08, "HISS": -3.22, "HSE06, relaxed": -2.49}, "formation_energy_eV": {"r²SCAN": 0.55, "HSE06": 0.42, "DD-PBE0": 0.12, "HISS": 0.02, "HSE06, relaxed": 0.39}, "of_which_the_images'_correction_in_r²SCAN_eV": 0.07, "to_add_for_a_free_energy_eV": {"for its H, against 0.05 bar of H₂": {"100 °C": 0.3, "250 °C": 0.42}}}, {"charge": "−1", "searched_as": "a hydroxyl beside two trapped electrons", "starting_structures": "81, of which 11 went to another place or bonding, 20 gave electrons to the conduction band and 9 trapped their charge elsewhere in the film", "hydrogen_is": "a hydroxyl", "hydrogen": [{"nearest_O_Å": 0.981, "next_O_Å": 1.75, "between_those_O_Å": 2.72, "nearest_O's_metals": "In at 2.15 Å (6 O), In at 2.28 Å (4 O), In at 2.36 Å (6 O)", "Bader_charge_e": 0.62}], "trapped_electrons": {"of_the_highest_filled_level": "In with 4 O has 22% (and gains 0.64 e), In with 4 O has 18% (and gains 0.54 e)", "closest_of_those_metals": "In–In at 2.80 Å, against 3.58 in the perfect film"}, "from_the_chosen_site_Å": 2.59, "film's_change": {"furthest_move": "O by 2.77 Å", "move_over_0.5_Å": "4 O, 2 In and 1 Nb", "bonds_broken": "6 In–O", "bonds_made": "7 In–O"}, "atoms_within_3.5_Å_xyz": "H 0.00 0.00 0.00; O 0.65 -0.66 -0.33; O -1.27 0.92 0.78; O 0.81 1.86 -1.16; O 1.30 1.59 1.65; In 2.57 0.54 -0.63; In 1.55 -1.97 1.13; Nb -0.46 1.20 2.46; O -1.62 0.64 -2.31; In -0.13 -2.18 -1.96; In -1.81 2.24 -0.77; O -1.75 -2.36 -0.70; O 1.00 -0.75 2.86; In 0.37 1.10 -3.03; In -3.11 -0.89 -0.39; O 1.31 -3.07 -0.71", "H's_wavenumbers_cm⁻¹": [3392, 1026, 831], "trapped_electrons'_Kohn–Sham_level_eV": {"r²SCAN": -0.95, "HSE06": -1.54, "DD-PBE0": -2.17, "HISS": -2.09, "HSE06, relaxed": -1.62}, "formation_energy_eV": {"r²SCAN": 0.1, "HSE06": 0.23, "DD-PBE0": -0.1, "HISS": 0.2, "HSE06, relaxed": 0.17}, "of_which_the_images'_correction_in_r²SCAN_eV": 0.03, "relaxed_at_+1,_in_r²SCAN_at_the_lower_cutoff": {"over_the_form_given_at_+1_eV": 1.56, "film's_furthest_atom_from_its_first_place_Å": 2.66}}], "level_(+1/−1)_from_the_conduction_edge_eV": {"r²SCAN": 0.44, "HSE06": 0.33, "DD-PBE0": 0.02, "HISS": -0.01, "HSE06, relaxed": 0.29}, "that_level_with_each_form_at_−1_eV": {"searched as H⁻ on metal": {"r²SCAN": 0.66, "HSE06": 0.42, "DD-PBE0": 0.13, "HISS": -0.01, "HSE06, relaxed": 0.4}, "searched as a hydroxyl beside two trapped electrons": {"r²SCAN": 0.44, "HSE06": 0.33, "DD-PBE0": 0.02, "HISS": 0.08, "HSE06, relaxed": 0.29}}, "stable_charge_at_the_conduction_edge,_before_any_hop": {"r²SCAN": "+1", "HSE06": "+1", "DD-PBE0": "+1", "HISS": "−1", "HSE06, relaxed": "+1"}, "those_methods_agree_on_it": false, "notes": ["At charge +1, the film doesn't go back once the defect is undone, but in r²SCAN stays 0.28 eV over where it began.", "In the second form at −1, the film doesn't go back once the defect is undone, but in r²SCAN stays 0.38 eV over where it began."], "note_on_the_runs": "A run of rough relaxations has up to four, with the time of all and the steps of the longest.", "run_times": ["rough r²SCAN relaxations of a search, in our DFT code, 56 runs (160 to 161 atoms): 78 to 2,918 s each on 4 vCPUs (AMD EPYC, AMD EPYC 9755, Intel Xeon).", "relaxations with a learned potential, and not DFT, 2 runs (161 atoms): 7 to 9 s each on one shared H100.", "r²SCAN relaxation and single point, in our DFT code, 6 runs (160 to 161 atoms): 257 to 407 s each on 8 vCPUs (AMD EPYC, Intel Xeon, Intel Xeon 6975P-C).", "single points in HSE06, DD-PBE0, HISS, with the search for lower states, in our DFT code, 2 runs (161 atoms): 863 to 1,873 s each on 16 vCPUs (AMD EPYC, Intel Xeon).", "HSE06 relaxation and single point, in our DFT code, 2 runs (161 atoms): 481 to 1,478 s each on 16 vCPUs (AMD EPYC, Intel Xeon).", "r²SCAN force constants by finite differences, in our DFT code, 3 runs (161 atoms): 204 to 400 s each on 8 vCPUs (AMD EPYC).", "the molecule H₂ in each method, in our DFT code (2 atoms): 97 s on 8 vCPUs (AMD EPYC).", "single points in HSE06, DD-PBE0, HISS, with the search for lower states, in our DFT code, 2 runs (160 to 161 atoms): 47 to 48 s each on one H100.", "HSE06 relaxation and single point, in our DFT code, 2 runs (160 to 161 atoms): 27 s each on one H100.", "single points in r²SCAN, HSE06, DD-PBE0, HISS, with the search for lower states, in our DFT code (160 atoms): 131 s on one H100.", "single points in HSE06, with the search for lower states, in our DFT code (160 atoms): 38 s on one H100."]}